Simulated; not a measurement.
{"formula": "Cs3Ca2SnCl9", "space_group": "P-3m1", "property": "relaxed structure and formation energy", "method": {"name": "r²SCAN+rVV10", "program": "dft"}, "notes": ["A learned potential took the relaxation's first steps, and DFT finished it. No distortion of lower symmetry was looked for, except any that an order of spins or orbitals brings, so the crystal may be unstable against one.", "The values with spin–orbit coupling rest on a further run, with no atom moved. All the others leave it out.", "The hull is built from a list of measured and predicted phases of these elements, in the same method. Most of those were relaxed by a learned potential and then loosely by DFT, which in a few left the potential's cell as it was.", "A label such as Cs1 counts that element's sites, in the structure's order.", "The formation energy is relative to bcc Cs, fcc Ca, grey Sn and Cl₂ molecules.", "Our list of phases has no other structure of this formula, so none was compared.", "The gap of a halide in r²SCAN+rVV10 is typically 25 to 35% too narrow, by our tests.", "With spin–orbit coupling a gap in r²SCAN+rVV10 is usually too narrow, so it needn't be nearer the real one than the gap without."], "structure": {"cell": {"a": 7.674, "c": 9.409}, "sites": [["Cs", "1a", 0, 0, 0], ["Cs", "2d", "1/3", "2/3", 0.3352], ["Ca", "2d", "1/3", "2/3", 0.8395], ["Sn", "1b", 0, 0, 0.5], ["Cl", "3e", 0.5, 0, 0], ["Cl", "6i", 0.1699, 0.8301, 0.6718]], "relaxed_in": "r²SCAN+rVV10", "before_relaxation": {"source": "a calculated one from the Alexandria database", "space_group": "P-3m1", "cell": {"a": 7.819, "c": 9.584}, "sites": [["Cs", "1a", 0, 0, 0], ["Cs", "2d", "1/3", "2/3", 0.3346], ["Ca", "2d", "1/3", "2/3", 0.8393], ["Sn", "1b", 0, 0, 0.5], ["Cl", "3e", 0.5, 0, 0], ["Cl", "6i", 0.1699, 0.8301, 0.6718]]}}, "values": {"formation_energy_eV_per_atom": -2.349, "energy_above_hull_meV_per_atom": 20, "cohesive_energy_eV_per_atom": 3.82, "band_gap_eV": 4.11, "gap_is_direct": false, "least_direct_gap_eV": 4.27, "density_g_per_cm3": 3.17, "volume_Å3_per_atom": 31.99, "magnetic_order": "none", "formation_energy_with_spin_orbit_eV_per_atom": -2.347, "band_gap_with_spin_orbit_eV": 3.95, "least_direct_gap_with_spin_orbit_eV": 4.1, "dimensions_of_bonding": 3, "is_polar": false, "nearest_neighbours_Å": {"Ca–Cl": 2.68, "Sn–Cl": 2.78, "Cs–Cl": 3.83}, "neighbours": {"Cs1": "12 Cl (6 at 3.83 and 6 at 3.84 Å) [CsCl₁₂ cuboctahedron]", "Cs2": "12 Cl (9 at 3.84 and 3 at 3.85 Å) [CsCl₁₂ cuboctahedron]", "Ca": "6 Cl at 2.68 Å [CaCl₆ octahedron]", "Sn": "6 Cl at 2.78 Å [SnCl₆ octahedron]", "Cl1": "2 Ca at 2.68 Å (180° apart) and 4 Cs (2 at 3.84 and 2 at 3.85 Å)", "Cl2": "1 Ca at 2.68 Å, 1 Sn at 2.78 Å and 4 Cs (1 at 3.83 and 3 at 3.84 Å)"}, "lowest_mixture_of_other_formulas": [{"formula": "CsCaCl3", "space_group": "Pm-3m", "share_of_atoms": 0.667, "formation_energy_eV_per_atom": -2.691, "structure_is_from": "the Materials Project"}, {"formula": "CsSnCl3", "space_group": "P2_1/c", "share_of_atoms": 0.333, "formation_energy_eV_per_atom": -1.724, "structure_is_from": "the Materials Project"}], "energy_above_that_mixture_meV_per_atom": 20}, "notes_on_the_results": {"notes": ["Through its 6 Cl, Ca shares corners with 3 Ca (Ca–Cl–Ca 180°) and 3 Sn. Through its 6 Cl, Sn shares corners with 6 Ca. That count leaves out Cs.", "No moments survive from a start with parallel spins.", "The band gap is indirect, from H to A. The least direct gap lies at A."], "on_the_method": {"known_error": "On compounds with a large volume per atom in our tests, it missed measured formation enthalpies by 0.06 eV per atom and volumes by 1.7% on average. Its competing phases and elements may have used any of our builds. Put on one zero, their energies agreed within 0.13 meV per atom in nine of ten, but about one magnetic run in fifty ended in another state."}}, "run_times": {"relaxation_and_ground_state": ["The learned potential PET-MAD, first guess at the structure, which DFT may not use (15 atoms): 12 s on 4 vCPUs (AMD EPYC).", "r²SCAN+rVV10 single point, 3 runs (15 atoms): from 17 s (18 k-points) to 37 s (18 k-points, spin-polarised) on 4 vCPUs (Intel Xeon), summing to 84 s.", "r²SCAN+rVV10 relaxation (15 atoms, 18 k-points, 5 steps): 32 s on 4 vCPUs (Intel Xeon).", "r²SCAN+rVV10 single point with band energies (15 atoms, 18 k-points, bands at 25 k-points): 8 s on 16 vCPUs (Intel Xeon).", "r²SCAN+rVV10 single point with band energies (15 atoms, 18 k-points, bands at 13 k-points): 28 s on 4 vCPUs (Intel Xeon).", "r²SCAN+rVV10+SOC single point with band energies, 2 runs (15 atoms, 18 k-points): 15 s (with a search for the band edges over many further k-points) and 31 s (bands at 8 k-points) on 16 vCPUs.", "Together these used 25 vCPU-minutes."]}}